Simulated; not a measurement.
{"formula": "CsLiTiF6", "space_group": "Pbcn", "property": "spin–orbit splittings at the band edges", "method": {"name": "r²SCAN with spin–orbit coupling", "program": "dft", "known_error": "In our tests on 11 semiconductors with no atom heavier than tellurium, r²SCAN's split-off energies were typically 5% under the measured ones (in Carrier and Wei, arXiv:cond-mat/0403409), while its gaps are usually too narrow, and its spin splittings have had only one test against measurement (Sakano et al., arXiv:1205.3005)."}, "notes": ["The bands, and so the gap, were made self-consistent with spin–orbit coupling, with no atom moved.", "The crystal has an inversion, which with time reversal keeps every level twofold, so no band's spins are split.", "Coordinates of k are in the reciprocal axes of the conventional cell.", "The remaining notes are on the crystal's structure and ground state.", "The gap of a halide in r²SCAN is typically 25 to 35% too narrow, by our tests."], "structure": {"cell": {"a": 9.207, "b": 11.963, "c": 10.184}, "sites": [["Cs", "4c", 0, 0.1263, 0.25], ["Cs", "4c", 0, 0.696, 0.25], ["Li", "8d", 0.1818, 0.388, 0.0746], ["Ti", "8d", 0.2242, 0.3926, 0.4301], ["F", "8d", 0.0207, 0.3728, 0.4376], ["F", "8d", 0.0764, 0.0984, 0.9197], ["F", "8d", 0.206, 0.4578, 0.8832], ["F", "8d", 0.2177, 0.3427, 0.2551], ["F", "8d", 0.2237, 0.4517, 0.6021], ["F", "8d", 0.2427, 0.248, 0.5005]], "relaxed_in": "r²SCAN", "starting_structure": "a measured one from the Crystallography Open Database"}, "values": {"r²SCAN_gap_without_the_coupling_eV": 5.48, "r²SCAN_gap_with_the_coupling_eV": 5.46, "valence_top_at": "zone-boundary point k = (0.5, 0.5, 0)", "conduction_bottom_at": "Γ", "valence_spin_splitting_meV": 0, "valence_spin_splitting_coefficient_α_eV_Å": 0, "conduction_spin_splitting_meV": 0, "conduction_spin_splitting_coefficient_α_eV_Å": 0}, "ground_state": {"method": "r²SCAN", "program": "dft", "energy_above_hull_meV_per_atom": 0, "magnetic_order": "none"}, "notes_on_the_results": {"notes": ["Without the coupling, neither edge is a threefold level that lies clear of the other bands, so no split-off energy is given."]}, "run_times": {"this_property": ["r²SCAN+SOC single point with band energies (72 atoms, 12 k-points, with a search for the band edges over many further k-points): 1.7 min on 16 vCPUs (Intel Xeon)."]}}